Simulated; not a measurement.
{"formula": "NaAu2F7", "space_group": "C2/c", "property": "band gap", "method": {"name": "HSE06, without phonons or spin–orbit coupling, but for the values that name the coupling", "program": "dft", "known_error": "In our one test on a compound with trivalent Cu, Ag or Au, the mixed-valent AgO, HSE06's gap was a few tenths of an eV narrower than the measured one, though it often overstates other metals' gaps between d levels."}, "notes": ["If this gap lies between the filled and the empty d levels of Au, excitations within that shell can absorb light far below it.", "HSE06's band edges were sought on its k-mesh, at points where the ground state's bands lie at or near their edges, and where its own levels pointed to a narrower gap. So a place that symmetry doesn't fix is usually taken from those bands, and is only rough.", "The change that spin–orbit coupling makes to the gap is from HSE06 made self-consistent with it.", "Coordinates of k are in the reciprocal axes of the conventional cell."], "caution": "The crystal's structure or ground state is in some doubt; see the notes after the results.", "structure": {"cell": {"a": 9.884, "b": 8.882, "c": 7.543, "beta": 111.41}, "sites": [["Na", "4e", 0, 0.1905, 0.25], ["Au", "8f", 0.1865, 0.4389, 0.8799], ["F", "4e", 0, 0.6715, 0.25], ["F", "8f", 0.1329, -0.0356, -0.0095], ["F", "8f", 0.0848, 0.3973, 0.4424], ["F", "8f", 0.2074, 0.2255, 0.1761]], "relaxed_in": "r²SCAN", "starting_structure": "a guess, made by putting other elements into another crystal's structure, and relaxing or resizing it with learned potentials"}, "values": {"band_gap_eV": 4.24, "gap_type": "indirect", "valence_top_at": "zone-boundary point k = (0.5, 0.5, −0.5)", "conduction_bottom_at": "Γ", "least_direct_gap_eV": 4.31, "least_direct_gap_at": "near k = (0.21, 0, −0.11)", "band_gap_with_spin_orbit_eV": 4.1, "least_direct_gap_with_spin_orbit_eV": 4.15}, "ground_state": {"method": "r²SCAN", "program": "dft", "energy_above_hull_meV_per_atom": 20, "band_gap_eV": 2.59, "band_gap_with_spin_orbit_eV": 2.42, "magnetic_order": "none"}, "notes_on_the_results": {"notes": ["In hindsight, the test on AgO probably shows no error of HSE06's.", "The remaining notes are on the crystal's structure and ground state.", "The crystal's relaxation moved far from the starting structure."]}, "run_times": {"this_property": ["HSE06 single point with band energies, 2 runs (20 atoms): 18 s (12 k-points, bands at 2 k-points) and 44 s (45 k-points, bands at 6 k-points) on 16 vCPUs (Intel Xeon).", "HSE06+SOC single point with band energies (20 atoms, 12 k-points, bands at 2 k-points): 1.9 min on 32 vCPUs (Intel Xeon).", "Together these used 78 vCPU-minutes."]}}